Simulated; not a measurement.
{"formula": "CrPSe3S", "space_group": "C2/m", "property": "magnetic ordering temperature, exchange couplings and magnons", "method": {"name": "r²SCAN+rVV10 fit to collinear orders' energies, with a classical Monte Carlo", "program": "The DFT code and UppASD 6.0.2", "known_error": "On insulators in our tests, it came within a quarter of the measured ordering temperature for 8 of 17, and was mostly too high."}, "notes": ["The couplings are from the energies of collinear orders, with the relaxed crystal held. 16 runs were made, in cells of up to 24 atoms. The k-meshes have 36 to 72 points.", "The Curie–Weiss temperature is much rougher than an ordering temperature, and can have the wrong sign where couplings compete.", "A coupling's neighbours are the number of such pairs that an atom of its first site has, on average.", "With the same couplings, quantum spins S would have mean-field and Curie–Weiss temperatures (S + 1)/S times as large as these classical ones.", "For Cr, Mn, Fe and Ni, r²SCAN's couplings are about 1.2 to 2.2 times too strong (judging by Alaei et al., arXiv:2504.15764). Classical spins order too low, which partly hides that in the temperature.", "The remaining notes are on the crystal's structure and ground state.", "Without a U, the gap in r²SCAN+rVV10 of a compound with moments on an open d shell can be several times too narrow.", "r²SCAN+rVV10 can choose the wrong magnetic order, or give one to a crystal that really has none."], "caution": "Some of these results are doubtful; see the notes after them.", "structure": {"cell": {"a": 11.434, "b": 7.463, "c": 6.455, "beta": 90.91}, "sites": [["Cr", "4g", 0, 0.2415, 0], ["P", "4i", 0.2004, 0, 0.8383], ["Se", "4i", 0.3976, 0, 0.8061], ["Se", "8j", 0.1334, 0.2438, 0.6947], ["S", "4i", 0.1249, 0, 0.1314]], "relaxed_in": "r²SCAN+rVV10", "starting_structure": "a calculated one from the Open Quantum Materials Database"}, "values": {"neel_temperature_K": 18, "mean_field_temperature_K": 103, "curie_weiss_temperature_K": 103, "model_keeps_the_order": true, "magnon_bandwidth_meV": 38, "mean_spins_with_what_they_induce_μB": {"Cr": 3.0}, "chief_couplings": [{"pair": "Cr–Cr", "distance_Å": 3.61, "neighbours": 1, "J_meV": 10.3}, {"pair": "Cr–Cr", "distance_Å": 3.86, "neighbours": 1, "J_meV": 15.6}, {"pair": "Cr–Cr", "distance_Å": 5.72, "neighbours": 2, "J_meV": -1.0}, {"pair": "Cr–Cr", "distance_Å": 6.83, "neighbours": 4, "J_meV": 0.7}]}, "ground_state": {"method": "r²SCAN+rVV10", "program": "dft", "energy_above_hull_meV_per_atom": 12, "magnetic_order": "antiferromagnetic"}, "notes_on_the_results": {"notes": ["They are fitted to E = −Σ J e·e over pairs of unit vectors, so a positive J favours parallel spins. There are 7 couplings, out to 7.5 Å, which take in those of longer bonds. Of the couplings, 3 are too small to tell from none, and taken as none. The fit misses the energies by 1.5 meV per spin, where those energies span 31 meV per spin. So large a misfit could hide weak couplings that matter, so the results are rough.", "All of one atom's couplings add up to: Cr +26.7 meV.", "In the model this order is stable against every small turn, so no spiral, canting or other order lies lower.", "In one direction its order has next to no stiffness, since its layers or chains are hardly coupled or since couplings cancel, and a lone layer or chain of such spins never quite orders. So the Monte Carlo's figure is only an estimate: the temperature at which the order spreads across the finite sample that was simulated, or across one of its layers. Whether and where the real crystal orders would depend on its anisotropy and on quantum fluctuations, which are left out.", "The magnons are from linear spin-wave theory without anisotropy, and a softer mode lies below the long waves, so no speed is given for them."]}, "run_times": {"this_property": ["r²SCAN+rVV10 single point, 16 runs (spin-polarised): from 11 s (12 atoms, 72 k-points) to 29 s (24 atoms, 40 k-points) on 16 vCPUs (AMD EPYC), summing to 4.5 min.", "UppASD, classical Heisenberg Monte Carlo temperature scan with the model's ground state and spin waves (4 spins and 16 couplings per cell, supercells of some thousands of spins): 27 s on 16 vCPUs (AMD EPYC).", "Together these used 79 vCPU-minutes."]}}